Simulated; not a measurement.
{"formula": "Ta4MoFe", "space_group": "P4/mmm", "property": "electric field gradients and quadrupole couplings", "method": {"name": "r²SCAN", "program": "dft", "known_error": "In our tests on 74 crystals, none a known magnet or with a U, 83 quadrupole couplings lay typically 10% from the measured ones, but small ones can be far off, and in four salts with nearly degenerate d orbitals Fe's Mössbauer splittings were mostly 1.6 to 3 times too large."}, "notes": ["The gradients are for atoms at rest. Vzz is the tensor's principal value of largest size. A coupling is the size of eQVzz/h, for the isotope's tabulated quadrupole moment Q (Stone, IAEA, INDC(NDS)-0833, 2021). A site's number counts its element's sites in the structure's order.", "Spin–orbit coupling is left out, which can move the gradients at and beside Ta. In our tests it moved some heavy elements' by next to nothing, and Bi's in Bi₂Se₃ by over half.", "The gradients are those of the magnetic state, whose order, uneven filling of the orbitals or slight distortion can give a site a gradient or an asymmetry that the structure's symmetry forbids. Where it makes a site's atoms differ, the largest is given. An NQR line leaves out the hyperfine field of that order, which would split it.", "The remaining notes are on the crystal's structure and ground state.", "r²SCAN puts the magnetic metals Cr, Fe and Co too low in energy beside many of their compounds, so one that has been made can seem unstable, most of all where that element is among its competing phases.", "r²SCAN can give a metal moments that are too large, or that the real one lacks, and can choose the wrong order."], "caution": "Some of these results are doubtful; see the notes after them.", "structure": {"cell": {"a": 3.176, "c": 9.739}, "sites": [["Ta", "2g", 0, 0, 0.347], ["Ta", "2h", 0.5, 0.5, 0.1638], ["Mo", "1a", 0, 0, 0], ["Fe", "1d", 0.5, 0.5, 0.5]], "relaxed_in": "r²SCAN", "starting_structure": "a calculated one from the Alexandria database"}, "values": {"sites": {"Ta1": {"Vzz_1e21_V_per_m2": 3.98, "asymmetry": 0.0, "isotope": "181Ta", "quadrupole_coupling_size_MHz": 305, "highest_NQR_line_MHz": 65.4}, "Ta2": {"Vzz_1e21_V_per_m2": 4.47, "asymmetry": 0.0, "isotope": "181Ta", "quadrupole_coupling_size_MHz": 343, "highest_NQR_line_MHz": 73.5}, "Mo": {"Vzz_1e21_V_per_m2": 2.18, "asymmetry": 0.0, "Vzz_axis": "along c", "isotope": "95Mo", "quadrupole_coupling_size_MHz": 1.16, "highest_NQR_line_MHz": 0.348}, "Fe": {"Vzz_1e21_V_per_m2": -2.75, "asymmetry": 0.0}}}, "ground_state": {"method": "r²SCAN", "program": "dft", "energy_above_hull_meV_per_atom": 17, "magnetic_order": "antiferromagnetic"}, "notes_on_the_results": {"notes": ["At Mo, a coarser mesh of k-points changes the gradient by 10%.", "By Löwdin's projections, Mo's d orbitals hold 5.47 electrons, and dxy + dx²−y² − (dxz + dyz)/2 − dz² is +0.02, with z along the axis of Vzz. These counts move charge from anions to cations, so they compare only between sites with like neighbours, and to about 0.03 electron. A positive imbalance makes Vzz more positive, but uneven p orbitals, which aren't counted, often outweigh it.", "At Ta1, Ta2 and Fe, a coarser mesh of k-points may change the gradient by up to a quarter, or by 0.04 × 10²¹ V/m² where it is small."]}, "run_times": {"this_property": ["r²SCAN single point with electric field gradients, 2 runs (12 atoms, spin-polarised): 15 s (484 k-points) and 44 s (968 k-points) on 16 vCPUs (AMD EPYC).", "r²SCAN single point (12 atoms, 484 k-points, spin-polarised): 21 s on 16 vCPUs (AMD EPYC).", "Together these used 21 vCPU-minutes."]}}